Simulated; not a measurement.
{"formula": "HfCoRhAl", "space_group": "F-43m", "property": "altermagnetism and spin splitting", "method": {"name": "r²SCAN", "program": "dft", "known_error": "Its classing of a given order agreed with a second analysis for all 137 antiferromagnets in our tests, so it is as sure as the calculated order and structure."}, "notes": ["The values leave out spin–orbit coupling.", "The remaining notes are on the crystal's structure and ground state.", "r²SCAN puts the magnetic metals Cr, Fe and Co too low in energy beside many of their compounds, so one that has been made can seem unstable, most of all where that element is among its competing phases.", "r²SCAN can give a metal moments that are too large, or that the real one lacks, and can choose the wrong order."], "structure": {"cell": {"a": 6.166}, "sites": [["Hf", "4a", 0, 0, 0], ["Co", "4c", 0.25, 0.25, 0.25], ["Rh", "4d", 0.75, 0.75, 0.75], ["Al", "4b", 0.5, 0.5, 0.5]], "relaxed_in": "r²SCAN", "starting_structure": "a calculated one from the Open Quantum Materials Database"}, "values": {"is_altermagnet": false, "largest_spin_moment_within_a_sphere_μB": 1.37}, "ground_state": {"method": "r²SCAN", "program": "dft", "energy_above_hull_meV_per_atom": 1, "magnetic_order": "antiferromagnetic"}, "notes_on_the_results": {"notes": ["In the calculated order, spins are opposed in 2/3 of the Co–Co pairs at 4.36 Å and in none at 6.17 Å. The real crystal's pattern can be another.", "It isn't an altermagnet, since a translation takes one spin's atoms to the other's, which makes the two spins' bands the same at every k-point. None of the orders that were searched is one."]}}